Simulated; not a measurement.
{"formula": "Si", "space_group": "Fd-3m", "property": "phonon-limited carrier mobility", "of": {"carriers": "electrons"}, "method": {"name": "Iterated Boltzmann equation with all phonons and electron–phonon matrix elements in PBEsol at the structure given, dipoles and quadrupoles included, on bands that our own script fitted to HSE06's, without spin–orbit coupling", "program": "ABINIT 10.8.3, and our DFT code for HSE06's bands", "known_error": "It leaves out defects, dopants and two-phonon scattering, and in our tests on ten mobilities it gave 0.7 to 3.2 times the measured value, and typically 1.7 times."}, "caution": "Some of these results are doubtful; see the notes after them.", "structure": {"origin_choice": 2, "cell": {"a": 5.444}, "sites": [["Si", "8a", 0.125, 0.125, 0.125]], "relaxed_in": "r²SCAN", "starting_structure": "a measured one from the Crystallography Open Database"}, "values": {"drift_mobility_300K_cm2_per_V_s": 1700, "weighted_mobility_300K_cm2_per_V_s": 1900, "diffusion_coefficient_300K_cm2_per_s": 44, "momentum_relaxation_time_300K_fs": 270, "acoustic_branches_share_of_resistance_to_nearest_5_percent": 60, "conductivity_mass_300K_in_electron_masses": 0.28, "density_of_states_mass_of_all_valleys_300K_in_electron_masses": 1.1, "effective_density_of_states_300K_1e19_per_cm3": 2.8, "modelled_seebeck_coefficient_at_1e18_per_cm3_300K_microvolt_per_K": -420, "modelled_highest_power_factor_300K_microwatt_per_cm_K2": 140, "electronic_permittivity": 11.6, "static_permittivity": 11.6}, "measured": ["The measured electron mass is 0.26 mₑ, a conductivity mass (quoted by Marsusi et al., arXiv:2209.13522, 2022).", "The measured electron mass is 0.191 mₑ, the transverse mass (quoted by Harada et al., Scientific Reports, 2025).", "The measured static permittivity is 11.68 (quoted by Defrance et al., arXiv:2403.03534, 2024).", "A static permittivity can change greatly with temperature where a phonon is soft."], "ground_state": {"method": "r²SCAN", "program": "our DFT code", "energy_above_hull_meV_per_atom": 0, "magnetic_order": "none"}, "notes_on_the_results": {"notes": ["The power factor isn't converged with the carriers' mesh of wavevectors.", "The electrons lie in six valleys near k = (0.84, 0, 0) in the cell's reciprocal vectors. The valleys' places and number are PBEsol's.", "The permittivities are PBEsol's, with its gap widened by 0.66 eV, as much as HSE06 widens it between PBEsol's edges. The atoms' motion adds next to nothing to the permittivity, so the optical phonons set up almost no electric field.", "The Seebeck coefficient and the power factor are from a model with these carriers alone, in which the conductivity is a power of the energy, fitted to the Boltzmann equation's solution. The power factor is the highest within the doping that the model covers, at about 2 × 10¹⁹ per cm³. The model leaves out scattering by dopants, screening by their carriers, and phonon drag. In our tests on 19 samples of seven crystals, within the doping that it covers, it gave 0.3 to 1.4 times the measured Seebeck coefficients, and typically 0.8 times. It gave 1.2 to 6 times four measured power factors. With a third as many wavevectors the power factor is 45% higher, so it isn't converged and is probably too high.", "With PBEsol's own bands (conductivity mass 0.29 mₑ) and electronic permittivity (13.4), the mobility would be about the same. With a third as many wavevectors for the carriers, the mobility is 15% higher, so a finer mesh would probably lower it further.", "The remaining notes are on the crystal's structure and ground state.", "At its size, the gap in r²SCAN is typically 20 to 40% too narrow, by our tests, and can be under half the real one."]}, "run_times": {"this_property": ["ABINIT, PBEsol search for band valleys with its ground state (2 atoms): 21 s on 32 vCPUs (AMD EPYC).", "ABINIT, PBEsol DFPT electron–phonon coupling with its ground state and iterative Boltzmann mobilities (2 atoms, 4×4×4 q-mesh, k-meshes up to 60×60×60 near the band edge): 3.6 min on 32 vCPUs (AMD EPYC)."]}}